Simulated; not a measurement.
{"formula": "Sc3ZnN", "space_group": "Cmmm", "property": "relaxed structure and formation energy", "method": {"name": "r²SCAN", "program": "dft", "known_error": "On compounds other than oxides and halides in our tests, it missed measured formation enthalpies by 0.06 eV per atom and volumes by 1.6% on average. Its competing phases and elements may have used any of our builds. Put on one zero, their energies agreed within 0.13 meV per atom in nine of ten, but about one magnetic run in fifty ended in another state."}, "notes": ["A learned potential took the relaxation's first steps, and DFT finished it. No distortion of lower symmetry was looked for, except any that an order of spins or orbitals brings, so the crystal may be unstable against one.", "The hull is built from a list of measured and predicted phases of these elements, in the same method. Most of those were relaxed by a learned potential and then loosely by DFT, which in a few left the potential's cell as it was.", "In our tests the cohesive energies of 22 transition metals missed by 0.4 eV per atom on average, and a compound carries its elements' errors in proportion.", "The states at the Fermi level are averaged over about 0.1 eV.", "A label such as Sc1 counts that element's sites, in the structure's order.", "The formation energy is relative to hcp Sc (ferromagnetic in r²SCAN, unlike the real metal; the moments lower that metal by about 40 meV per Sc atom), hcp Zn and N₂ molecules."], "structure": {"cell": {"a": 6.214, "b": 12.462, "c": 4.389}, "sites": [["Sc", "4e", 0.25, 0.25, 0], ["Sc", "4g", 0.2463, 0, 0], ["Sc", "4j", 0, 0.1366, 0.5], ["Zn", "4j", 0, 0.3784, 0.5], ["N", "4i", 0, 0.1291, 0]], "relaxed_in": "r²SCAN", "before_relaxation": {"source": "a calculated one from the Alexandria database", "space_group": "Cmmm", "cell": {"a": 6.249, "b": 12.524, "c": 4.409}, "sites": [["Sc", "4e", 0.25, 0.25, 0], ["Sc", "4g", 0.2462, 0, 0], ["Sc", "4j", 0, 0.1355, 0.5], ["Zn", "4j", 0, 0.3782, 0.5], ["N", "4i", 0, 0.1288, 0]]}}, "values": {"formation_energy_eV_per_atom": -1.031, "energy_above_hull_meV_per_atom": 78, "cohesive_energy_eV_per_atom": 4.7, "band_gap_eV": 0.0, "states_at_fermi_level_per_eV_per_atom": 0.37, "unenhanced_sommerfeld_coefficient_mJ_per_K2_per_mol_of_atoms": 0.88, "density_g_per_cm3": 4.19, "volume_Å3_per_atom": 16.99, "magnetic_order": "none", "dimensions_of_bonding": 3, "is_polar": false, "nearest_neighbours_Å": {"Sc–N": 2.16, "Sc–Zn": 3.01}, "neighbours": {"Sc1": "2 N at 2.16 Å (180° apart), 8 Sc (4 at 3.04, 2 at 3.11 and 2 at 3.12 Å) and 4 Zn at 3.13 Å", "Sc2": "2 N at 2.22 Å (93° apart), 8 Sc at 3.06 to 3.17 Å and 4 Zn at 3.10 Å", "Sc3": "2 N at 2.20 Å (175° apart), 3 Zn (1 at 3.01 and 2 at 3.11 Å) and 9 Sc (4 at 3.04, 4 at 3.17 and 1 at 3.40 Å)", "Zn": "11 Sc at 3.01 to 3.13 Å and 1 Zn at 3.03 Å [cuboctahedron]", "N": "6 Sc (2 at 2.16, 2 at 2.20 and 2 at 2.22 Å) [NSc₆ octahedron]"}, "lowest_mixture_of_other_formulas": [{"formula": "Sc2Zn", "space_group": "Pnma", "share_of_atoms": 0.48, "formation_energy_eV_per_atom": -0.295, "structure_is_from": "OQMD"}, {"formula": "Sc6N5", "space_group": "C2/m", "share_of_atoms": 0.44, "formation_energy_eV_per_atom": -2.002, "structure_is_from": "Alexandria"}, {"formula": "ScZn", "space_group": "Pm-3m", "share_of_atoms": 0.08, "formation_energy_eV_per_atom": -0.407, "structure_is_from": "the Materials Project"}], "energy_above_that_mixture_meV_per_atom": 24}, "notes_on_the_results": {"notes": ["The crystal lies 78 meV per atom above another structure of this formula, one from OQMD in space group R-3c. That structure has a formation energy of −1.109 eV per atom and 16.7 Å³ per atom, and is listed with 10 atoms in its primitive cell. On its own mesh of k-points, that structure's gap is zero in r²SCAN.", "No lower state came from starting with parallel or opposed spins."]}, "run_times": {"relaxation_and_ground_state": ["The learned potential PET-MAD, first guess at the structure, which DFT may not use (10 atoms): 12 s on 4 vCPUs (AMD EPYC).", "r²SCAN single point, 9 runs (10 atoms): from 8 s (192 k-points, light settings) to 22 s (504 k-points) on 4 vCPUs (AMD EPYC), summing to 2.2 min.", "r²SCAN single point, 5 runs (spin-polarised, light settings): from 10 s (10 atoms, 192 k-points) to 22 s (20 atoms, 128 k-points) on 16 vCPUs (AMD EPYC), summing to 85 s.", "r²SCAN relaxation (10 atoms, 240 k-points, 6 steps): 11 s on 16 vCPUs (AMD EPYC).", "r²SCAN single point with band energies (10 atoms, 280 k-points, bands at 218 k-points): 11 s on 16 vCPUs (AMD EPYC).", "Together these used 38 vCPU-minutes."]}}